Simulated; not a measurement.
{"formula": "Dy3NiAlS7", "space_group": "P6_3", "property": "orbital make-up of the electronic states", "method": {"name": "r²SCAN, with Löwdin's projections of the states", "program": "our DFT code", "known_error": "In our tests on 61 crystals, our DFT code and VASP agreed within 0.05 eV on a centre and 1 point on a share nine times in ten, but another choice of orbitals often changes a share by 10 to 60% of itself, and typically moves a centre by 0.1 eV, or by 0.3 for an early metal's d and 0.7 for a metal's p."}, "notes": ["Our DFT code projects the states on free atoms' orbitals, made orthogonal by Löwdin's method, and our own script averages over energy, so counts and shares are approximate.", "A shell's centre is the mean energy of the middle 80% of its filled states, over all its element's atoms, and its marks are the means around their 10% and 90% points. Its count includes its share of the bonds, so a formally empty shell has one too.", "Energies are from the valence-band top, and states are counted down to −12 eV, or −17 for Dy 5d, Al 3p and S 3p. A shell may have gaps between its marks, so its centre is a mean and needn't be a level. Weight in a distant band can pull a mark far out, and the centre too.", "The shares of the highest filled and the lowest empty state are means over any states that are degenerate with them. Those within 0.3 eV can differ, since a flatter band nearby can outweigh that state.", "The rest of the states lies in shells that aren't named, such as most elements' outer s, or in no orbital, as between the atoms. Most metals' empty p shells aren't projected on, so their neighbours' counts and shares take in part of that weight.", "The d shell of Dy is wide enough to take in part of the neighbours' states, so its weight in the filled states can be too high.", "The remaining notes are on the crystal's structure and ground state.", "Dy is calculated as trivalent, with its 4f electrons held in the core, so their moment and levels are left out. Its PAW file is pslibrary's, regenerated with an added f projector that was set by agreement with VASP.", "r²SCAN can choose the wrong magnetic order, or give one to a crystal that really has none."], "caution": "The crystal's structure or ground state is in some doubt; see the notes after the results.", "structure": {"cell": {"a": 9.545, "c": 6.142}, "sites": [["Dy", "6c", 0.156, 0.3768, 0], ["Ni", "2a", 0, 0, 0.3336], ["Al", "2b", "1/3", "2/3", 0.4254], ["S", "2b", "1/3", "2/3", 0.788], ["S", "6c", 0.0897, 0.5679, 0.2713], ["S", "6c", 0.101, 0.2322, 0.594]], "relaxed_in": "r²SCAN", "starting_structure": "a calculated one from the Materials Project"}, "values": {"filled_shells": {"Dy 5d": {"electrons_per_atom": 1.8, "centre_eV": null, "lower_mark_eV": null, "upper_mark_eV": -1.2}, "Ni 3d": {"electrons_per_atom": 8.5, "centre_eV": -2.24, "lower_mark_eV": -4.2, "upper_mark_eV": -0.8}, "Al 3p": {"electrons_per_atom": 1.6, "centre_eV": null, "lower_mark_eV": null, "upper_mark_eV": -1.9}, "S 3p": {"electrons_per_atom": 4.8, "centre_eV": -2.52, "lower_mark_eV": -4.6, "upper_mark_eV": -0.8}}, "shares_within_0.3_eV_of_the_valence_band_top_percent": {"S 3p": 72, "Ni 3d": 20, "Dy 5d": 5, "the rest": 3}, "shares_within_0.3_eV_of_the_conduction_band_bottom_percent": {"Ni 3d": 62, "S 3p": 24, "Dy 5d": 9, "the rest": 5}, "shares_of_the_highest_filled_state_percent": {"S 3p": 78, "Ni 3d": 16, "Dy 5d": 3, "the rest": 2}, "shares_of_the_lowest_empty_state_percent": {"Ni 3d": 63, "S 3p": 21, "Dy 5d": 9, "the rest": 6}}, "ground_state": {"method": "r²SCAN", "program": "our DFT code", "energy_above_hull_meV_per_atom": 1, "magnetic_order_without_4f_moments": "antiferromagnetic"}, "notes_on_the_results": {"notes": ["Part of Dy 5d lies far down, among the s bands, which pull its lower mark down to −12.2 eV, and can pull its centre too, which comes out at −3.90 eV, so neither is given as a value.", "Part of Al 3p lies far down, among the s bands, which pull its lower mark down to −12.5 eV, and can pull its centre too, which comes out at −6.85 eV, so neither is given as a value.", "The remaining notes are on the crystal's structure and ground state.", "Without a U, the gap in r²SCAN of a compound with moments on an open d shell can be several times too narrow."]}, "run_times": {"this_property": ["Our DFT code, r²SCAN single point with density of states (24 atoms, 36 k-points, 441-point k-mesh for the density of states, spin-polarised): 2.5 min on 16 vCPUs (AMD EPYC)."]}}